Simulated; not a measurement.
{"formula": "RbTbSe2", "space_group": "R-3m", "property": "relaxed structure and ground state", "method": {"name": "vdW-DF3-opt2", "program": "VASP 6.6.1", "in_general": "The crystal is relaxed with density functional theory in VASP, a plane-wave PAW code, using vdW-DF3-opt2, a nonlocal van der Waals functional, with spin. DFT starts from a learned potential's guess (PET-MAD or PET-OMat) where that lies near the starting structure, and from the starting structure too where the guess goes far. A few collinear magnetic orders are tried wherever a moment survives, and the relaxation keeps the starting symmetry unless such an order lowers it. All this is at 0 K, for perfectly ordered crystals, without zero-point energy, spin–orbit coupling or a Hubbard U. VASP gives the energies, forces and stresses, and our own optimiser moves the atoms and the cell, with the stress corrected for the finite cutoff.", "caveats": ["Holding 4f in the core can leave false steps in formation energy against La and Lu, which keep it in the valence. We haven't measured them in vdW-DF3-opt2. A frozen 4f shell overstates the lanthanides' contraction. In our r²SCAN tests against measured cells, insulators' volumes were typically 2% too large with Pr or Nd and 1 to 2% too small with Dy to Tm, against 0.5% too large with Y, La or Lu.", "Our PAW files hold the 4f electrons of Tb in the core, as those of a trivalent ion, so its 4f moments and levels are left out unless a method treats that shell by name."]}, "notes": ["Tb is calculated as trivalent, with its 4f electrons held in the core, so their moment and levels are left out.", "Holding 4f in the core can leave false steps in formation energy against La and Lu, which keep it in the valence. We haven't measured them in vdW-DF3-opt2. A frozen 4f shell overstates the lanthanides' contraction. In our r²SCAN tests against measured cells, insulators' volumes were typically 2% too large with Pr or Nd and 1 to 2% too small with Dy to Tm, against 0.5% too large with Y, La or Lu."], "structure": {"cell": {"a": 4.203, "c": 23.633}, "sites": [["Rb", "3a", 0, 0, 0], ["Tb", "3b", 0, 0, 0.5], ["Se", "6c", 0, 0, 0.2331]], "relaxed_in": "vdW-DF3-opt2", "starting_structure": "a measured one from the Crystallography Open Database", "before_relaxation": {"space_group": "R-3m", "cell": {"a": 4.22, "c": 23.631}, "sites": [["Rb", "3a", 0, 0, 0], ["Tb", "3b", 0, 0, 0.5], ["Se", "6c", 0, 0, 0.2327]]}}, "values": {"volume_Å3_per_atom": 30.12, "density_g_per_cm3": 5.54, "formation_energy_eV_per_atom": -1.785, "band_gap_eV": 1.77, "least_direct_gap_eV": 2.47, "magnetic_order_without_4f_moments": "none"}, "measured": ["Measured at 153 K: a = 4.220 Å and c = 23.631 Å (Deng et al., Inorganic Chemistry, 2002; COD 4318775). The relaxed volume is 0.8% smaller. In the measured cell, the relaxed fractional coordinates put every atom within 0.01 Å of its measured place."], "notes_on_the_results": {"notes": ["Relaxed RbTbSe₂: space group R-3m, 4 atoms in the primitive cell, 30.12 Å³ per atom, 5.54 g/cm³", "Neighbours: Rb has 6 Se at 3.39 Å [RbSe₆ octahedron, angles 77 to 103°]. Tb has 6 Se at 2.89 Å [TbSe₆ octahedron, angles 87 to 93°]. Se has 3 Tb at 2.89 Å and 3 Rb at 3.39 Å.", "Formation energy: −1.785 eV per atom, from bcc Rb (space group Im-3m), hcp Tb (space group P6_3/mmc) and trigonal Se (space group P3_121).", "Magnetism: no moments survive from a start with parallel spins. Tb's 4f moment is left out, since its 4f electrons are held in the core.", "Band gap (vdW-DF3-opt2): 1.77 eV, indirect, from Γ to the zone-boundary point k = (0, 0.5, 1). The least direct gap is 2.47 eV, at the zone-boundary point k = (0, 0.5, 1). Here k is in the reciprocal axes of the conventional cell."]}, "run_times": {"this_calculation": ["VASP, vdW-DF3-opt2 single point, 2 runs (4 atoms): 20 s (49 k-points, spin-polarised, light settings) and 34 s (196 k-points) on 16 vCPUs (Intel Xeon).", "The learned potential PET-OMat, finite-difference Hessian to precondition DFT's relaxation (4 atoms): 9 s on 4 vCPUs (Intel Xeon).", "VASP, vdW-DF3-opt2 relaxation (4 atoms, 49 k-points, 3 steps): 45 s on 16 vCPUs (Intel Xeon).", "VASP, vdW-DF3-opt2 single point with band energies (4 atoms, 100 k-points, bands at 77 k-points): 47 s on 16 vCPUs (Intel Xeon).", "Together these used 40 vCPU-minutes."]}}